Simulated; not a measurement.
{"formula": "Ca2FeIr3Ge4", "space_group": "P-4m2", "property": "plasma frequency and Fermi velocity", "method": {"name": "r²SCAN", "program": "The DFT code and BoltzTraP2 26.3.1", "known_error": "In our tests on 28 metals, its plasma frequencies missed the measured ones by 13% in the median and were mostly too high, most of all in the magnets Fe and FeSn, at 1.7 and 2.6 times the measured."}, "notes": ["BoltzTraP2 interpolated the bands from 1776 irreducible k-points. The sums over the Fermi surface are at 300 K, without spin–orbit coupling, averaged over magnetic domains. The plasma frequency is Drude's, unscreened. All electrons are taken to have one mean free path λ, which isn't calculated. Correlations that make electrons heavier are left out.", "These are the figures of the magnetic order that is given, and can change much with that order.", "The remaining notes are on the crystal's structure and ground state.", "r²SCAN puts the magnetic metals Cr, Fe and Co too low in energy beside many of their compounds, so one that has been made can seem unstable, most of all where that element is among its competing phases.", "r²SCAN can give a metal moments that are too large, or that the real one lacks, and can choose the wrong order."], "caution": "The crystal's structure or ground state is in some doubt; see the notes after the results.", "values": {"plasma_frequency_eV": 2.97, "rms_fermi_velocity_1e5_m_per_s": 3.55, "resistivity_times_mean_free_path_1e-16_ohm_m2": 21.5, "lowest_plasma_frequency_eV": 1.45, "highest_plasma_frequency_eV": 3.49, "resistivity_times_mean_free_path_along_best_axis_1e-16_ohm_m2": 15.9, "resistivity_times_mean_free_path_along_worst_axis_1e-16_ohm_m2": 75.7}, "structure": {"cell": {"a": 4.121, "c": 10.513}, "sites": [["Ca", "2g", 0, 0.5, 0.2487], ["Fe", "1a", 0, 0, 0], ["Ir", "1b", 0.5, 0.5, 0], ["Ir", "2g", 0, 0.5, 0.6296], ["Ge", "1c", 0.5, 0.5, 0.5], ["Ge", "1d", 0, 0, 0.5], ["Ge", "2g", 0, 0.5, 0.8668]], "relaxed_in": "r²SCAN", "starting_structure": "a calculated one from the Alexandria database"}, "ground_state": {"method": "r²SCAN", "program": "dft", "energy_above_hull_meV_per_atom": 87, "magnetic_order": "antiferromagnetic"}, "notes_on_the_results": {"notes": ["The plasma frequency is 3.49 eV in the ab plane and 1.45 along c, with a root mean square of 2.97. On their own k-mesh, these sums have 0.48 states per eV and atom at the Fermi level.", "The resistivity times λ is 15.9 × 10⁻¹⁶ Ω m² in the ab plane and 75.7 along c, with a harmonic mean of 21.5.", "The remaining notes are on the crystal's structure and ground state.", "In its magnetic order, a distortion strains the crystal by up to 0.7% and shifts atoms by up to 0.01 Å, which is averaged out in the structure that is given."]}, "run_times": {"this_property": ["r²SCAN single point with band energies, 14 runs (20 atoms, 240 k-points, spin-polarised): from 74 s (bands at 46 k-points) to 4.5 min (bands at 345 k-points) on 16 vCPUs (AMD EPYC), summing to 51 min.", "BoltzTraP2, band interpolation and Boltzmann transport, 5 runs (20 atoms): from 5 s (26 bands, 276 irreducible k-points) to 23 s (26 bands, 1,776 irreducible k-points) on 4 vCPUs (Intel Xeon), summing to 47 s.", "Together these used 14 vCPU-hours."]}}